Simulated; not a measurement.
{"formula": "Y3Zr3NiTe2", "space_group": "P-62m", "property": "relaxed structure and formation energy", "method": {"name": "r²SCAN", "program": "dft", "known_error": "On compounds other than oxides and halides in our tests, it missed measured formation enthalpies by 0.06 eV per atom and volumes by 1.6% on average. Its competing phases and elements may have used any of our builds. Put on one zero, their energies agreed within 0.13 meV per atom in nine of ten, but about one magnetic run in fifty ended in another state."}, "notes": ["A learned potential took the relaxation's first steps, and DFT finished it. No distortion of lower symmetry was looked for, except any that an order of spins or orbitals brings, so the crystal may be unstable against one.", "The values with spin–orbit coupling rest on a further run, with no atom moved. All the others leave it out.", "The hull is built from a list of measured and predicted phases of these elements, in the same method. Most of those were relaxed by a learned potential and then loosely by DFT, which in a few left the potential's cell as it was.", "In our tests the cohesive energies of 22 transition metals missed by 0.4 eV per atom on average, and a compound carries its elements' errors in proportion.", "The states at the Fermi level are averaged over about 0.1 eV.", "Our list of phases has no other structure of this formula, so none was compared."], "structure": {"cell": {"a": 7.983, "c": 3.94}, "sites": [["Y", "3f", 0.3978, 0, 0], ["Zr", "3g", 0.7755, 0, 0.5], ["Ni", "1a", 0, 0, 0], ["Te", "2d", "1/3", "2/3", 0.5]], "relaxed_in": "r²SCAN", "before_relaxation": {"source": "a calculated one from the Open Quantum Materials Database", "space_group": "P-62m", "cell": {"a": 7.988, "c": 3.932}, "sites": [["Y", "3f", 0.3989, 0, 0], ["Zr", "3g", 0.7722, 0, 0.5], ["Ni", "1a", 0, 0, 0], ["Te", "2d", "1/3", "2/3", 0.5]]}}, "values": {"formation_energy_eV_per_atom": -0.758, "energy_above_hull_meV_per_atom": 57, "cohesive_energy_eV_per_atom": 5.05, "band_gap_eV": 0.0, "states_at_fermi_level_per_eV_per_atom": 0.66, "unenhanced_sommerfeld_coefficient_mJ_per_K2_per_mol_of_atoms": 1.57, "density_g_per_cm3": 6.52, "volume_Å3_per_atom": 24.16, "magnetic_order": "none", "formation_energy_with_spin_orbit_eV_per_atom": -0.754, "band_gap_with_spin_orbit_eV": 0.0, "states_at_fermi_level_with_spin_orbit_per_eV_per_atom": 0.67, "dimensions_of_bonding": 3, "is_polar": false, "nearest_neighbours_Å": {"Zr–Ni": 2.66, "Y–Te": 3.14}, "neighbours": {"Y": "4 Te at 3.14 Å, 1 Ni at 3.18 Å and 6 Zr (4 at 3.39 and 2 at 3.60 Å)", "Zr": "2 Ni at 2.66 Å (95° apart), 2 Zr at 3.10 Å, 2 Te at 3.19 Å and 6 Y (4 at 3.39 and 2 at 3.60 Å)", "Ni": "6 Zr at 2.66 Å and 3 Y at 3.18 Å", "Te": "6 Y at 3.14 Å and 3 Zr at 3.19 Å"}, "shortest_distances_of_other_pairs_Å": {"Y–Y": 3.94, "Ni–Ni": 3.94}, "lowest_mixture_of_other_formulas": [{"formula": "Y6NiTe5", "space_group": "C2/m", "share_of_atoms": 0.533, "formation_energy_eV_per_atom": -1.414, "structure_is_by_analogy": true}, {"formula": "Zr2Ni", "space_group": "I4/mcm", "share_of_atoms": 0.2, "formation_energy_eV_per_atom": -0.305, "structure_is_from": "the Materials Project"}, {"formula": "Zr", "share_of_atoms": 0.2}, {"formula": "Y", "share_of_atoms": 0.067}], "energy_above_that_mixture_meV_per_atom": 57}, "notes_on_the_results": {"notes": ["Through its 4 Te, Y shares edges with 6 Y, and corners with 8 Y (Y–Te–Y 134°). That count leaves out Zr and Ni.", "The formation energy is relative to hcp Y (ferromagnetic in r²SCAN, unlike the real metal; the moments lower that metal by about 40 meV per Y atom), ω-Zr (lower in r²SCAN than its usual form), ferromagnetic fcc Ni and trigonal Te.", "No lower state came from starting with parallel spins."]}, "run_times": {"relaxation_and_ground_state": ["The learned potential PET-OMat, first guess at the structure, which DFT may not use (9 atoms): 9 s on 4 vCPUs (AMD EPYC).", "r²SCAN single point, 5 runs (9 atoms): from 13 s (225 k-points, light settings) to 31 s (225 k-points, spin-polarised, light settings) on 4 vCPUs (AMD EPYC), summing to 1.8 min.", "r²SCAN relaxation (9 atoms, 250 k-points, 5 steps): 32 s on 4 vCPUs (AMD EPYC).", "r²SCAN single point with band energies (9 atoms, 250 k-points, bands at 128 k-points): 14 s on 16 vCPUs (AMD EPYC).", "r²SCAN single point with density of states (9 atoms, 128 k-points, 1,024-point k-mesh for the density of states): 23 s on 4 vCPUs (AMD EPYC).", "r²SCAN+SOC single point with density of states (9 atoms, 128 k-points, 1,024-point k-mesh for the density of states): 29 s on 16 vCPUs (AMD EPYC).", "Together these used 23 vCPU-minutes."]}}